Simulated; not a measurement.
{"formula": "NaAg3Cl4", "space_group": "I-42m", "property": "Bader charges", "method": {"name": "r²SCAN+rVV10, with Bader's analysis of the density", "program": "our DFT code", "known_error": "In our tests on over 100 crystals, our DFT code's and VASP's mean charges of an element differed by 0.01 e in the median, and by about 0.3 e at most, in perchlorates, where our DFT code's match a calculation with all the electrons."}, "notes": ["A Bader charge is not an oxidation state: in a salt it's usually smaller, and in an alloy it also counts how the atoms share the space.", "Our own script averages the atoms' charges, and gives any maximum of the density on a bond between two like atoms of a non-metal or metalloid to those atoms.", "The remaining notes are on the crystal's structure and ground state.", "r²SCAN+rVV10 puts Cu's and Ag's filled d levels too high, so such a compound's gap is typically 1 to 2 eV too narrow, and can close."], "caution": "The crystal's structure or ground state is in some doubt; see the notes after the results.", "values": {"mean_charges_e": {"Na": 0.89, "Ag": 0.59, "Cl": -0.66}, "mean_basin_volumes_Å3": {"Na": 9.7, "Ag": 20.8, "Cl": 26.8}}, "structure": {"cell": {"a": 6.923, "c": 7.495}, "sites": [["Na", "2a", 0, 0, 0], ["Ag", "2b", 0, 0, 0.5], ["Ag", "4d", 0, 0.5, 0.25], ["Cl", "8i", 0.2449, 0.2449, 0.3676]], "relaxed_in": "r²SCAN+rVV10", "starting_structure": "a calculated one from the Alexandria database"}, "ground_state": {"method": "r²SCAN+rVV10", "program": "our DFT code", "energy_above_hull_meV_per_atom": 72, "magnetic_order": "none"}, "notes_on_the_results": {"notes": ["The remaining notes are on the crystal's structure and ground state.", "The crystal's relaxation moved far from the starting structure."]}, "run_times": {"this_property": ["Our DFT code, r²SCAN+rVV10 single point with Bader charges (8 atoms, 6×6×6 k-mesh): 20 s on 4 vCPUs (Intel Xeon)."]}}